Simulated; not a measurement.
{"formula": "NaV(HPO4)2", "space_group": "C2/c", "property": "orbital make-up of the electronic states", "method": {"name": "r²SCAN+U (U = 1 eV on V), with Löwdin's projections of the states", "program": "our DFT code", "known_error": "In our tests on eleven compounds of Cr to Ni, VASP's U, which acts on other orbitals than our DFT code's, gave the d states 1 to 9 points more of the valence edge, in one made the lowest empty state another band's, and moved the d states' centre up by up to 0.4 eV and the anion's p down by up to 0.6 in the five where those were compared, while another choice of orbitals often changes a share by 10 to 60% of itself."}, "notes": ["Our DFT code projects the states on free atoms' orbitals, made orthogonal by Löwdin's method, and our own script averages over energy, so counts and shares are approximate.", "A shell's centre is the mean energy of the middle 80% of its filled states, over all its element's atoms, and its marks are the means around their 10% and 90% points. Its count includes its share of the bonds, so a formally empty shell has one too.", "Energies are from the valence-band top, and states are counted down to −12 eV. A shell may have gaps between its marks, so its centre is a mean and needn't be a level. Weight in a distant band can pull a mark far out, and the centre too.", "The U lowers the filled states of the shell that it acts on and raises the empty ones, so these figures depend on its size.", "The shares of the highest filled and the lowest empty state are means over any states that are degenerate with them. Those within 0.3 eV can differ, since a flatter band nearby can outweigh that state.", "The rest of the states lies in shells that aren't named, such as most elements' outer s, or in no orbital, as between the atoms. Most metals' empty p shells aren't projected on, so their neighbours' counts and shares take in part of that weight.", "The remaining notes are on the crystal's structure and ground state.", "In our tests on oxides, the gap in r²SCAN with a U missed measured ones by 0.5 eV on average, and was about as often too wide as too narrow.", "r²SCAN+U can choose the wrong magnetic order, or give one to a crystal that really has none."], "caution": "Some of these results are doubtful; see the notes after them.", "structure": {"cell": {"a": 7.909, "b": 9.804, "c": 8.562, "beta": 107.93}, "sites": [["Na", "4c", 0.25, 0.25, 0], ["V", "4e", 0, 0.1465, 0.25], ["H", "8f", 0.1889, 0.4824, 0.5514], ["P", "8f", 0.2209, 0.0993, 0.6428], ["O", "8f", 0.0606, 0.1475, 0.5049], ["O", "8f", 0.1467, 0.4811, 0.4293], ["O", "8f", 0.1752, 0.0008, 0.7637], ["O", "8f", 0.1815, 0.2829, 0.2491]], "relaxed_in": "r²SCAN+U (U = 1 eV on V)", "starting_structure": "a calculated one from the Open Quantum Materials Database"}, "values": {"filled_shells": {"V 3d": {"electrons_per_atom": 3.1, "centre_eV": -2.18, "lower_mark_eV": -6.9, "upper_mark_eV": -0.1}, "H 1s": {"electrons_per_atom": 0.4, "centre_eV": -9.23, "lower_mark_eV": -10.6, "upper_mark_eV": -5.8}, "P 3p": {"electrons_per_atom": 1.1, "centre_eV": -6.83, "lower_mark_eV": -8.9, "upper_mark_eV": -4.3}, "O 2p": {"electrons_per_atom": 5.0, "centre_eV": -4.57, "lower_mark_eV": -8.4, "upper_mark_eV": -2.3}}, "shares_within_0.3_eV_of_the_valence_band_top_percent": {"V 3d": 78, "O 2p": 19, "P 3p": 1, "the rest": 2}, "shares_within_0.3_eV_of_the_conduction_band_bottom_percent": {"V 3d": 85, "O 2p": 11, "P 3p": 2, "the rest": 2}, "shares_of_the_highest_filled_state_percent": {"V 3d": 73, "O 2p": 24, "the rest": 2}, "shares_of_the_lowest_empty_state_percent": {"V 3d": 86, "O 2p": 9, "P 3p": 2, "the rest": 2}}, "ground_state": {"method": "r²SCAN+U", "program": "our DFT code", "energy_above_hull_meV_per_atom": 3, "magnetic_order": "antiferromagnetic"}, "notes_on_the_results": {"notes": ["What a shell has below the lowest energy that is counted, as in the 2s bands of N, O and F, is left out, so its count can be short. That limit may run through a band here, so the marks and centres of H 1s may depend on it.", "The remaining notes are on the crystal's structure and ground state.", "The electrons with a U may settle in several states, and this is the lowest that a search found in this cell."]}, "run_times": {"this_property": ["Our DFT code, r²SCAN+U single point with density of states (56 atoms, 36 k-points, 336-point k-mesh for the density of states, spin-polarised): 4.4 min on 16 vCPUs (Intel Xeon)."]}}